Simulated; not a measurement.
{"title": "Selective deposition: the packing of a layer of SiMe₃(NEt₂) [(diethylamino)trimethylsilane] on bare Cu(111)", "series": [{"series": "Selective deposition: a layer of SiMe₃(NEt₂) [(diethylamino)trimethylsilane] on each surface", "what_changes": "the surface"}, {"series": "Selective deposition: a layer of each inhibitor on bare Cu(111)", "what_changes": "the inhibitor"}], "layer": "a layer of SiC₇H₁₈N from SiMe₃(NEt₂)", "equation": "SiMe₃(NEt₂) → SiC₇H₁₈N* + ½ H₂", "notation": "A star marks what is bound to the surface.", "method": {"slab": "The slab was cut from the bulk crystal, with 4 atomic layers. The lowest 2 are held at the bulk's places. Its pattern was then repeated in a wider cell. For this record DFT relaxed all but the 54 held atoms of the slab's 108 (Cu₁₀₈), in a periodic cell of 13.08 by 13.08 Å at 120° (1.48 nm²) that is 25 Å high.", "dft": "Plane-wave PAW DFT, with a cutoff of 510 eV (around which the plane waves fade out), a 2×2 mesh of k-points shifted from Γ by 0.5 and 0.5 of a step, Gaussian smearing of 0.2 eV and a dipole correction. Each gas is one molecule in a box, at the same cutoff. Structures were converged on r²SCAN+rVV10's own forces, nearly always to 0.04 eV/Å, and to 0.1 unless a doubt says otherwise, by our optimiser, in which a learned potential only chooses the next point. Each energy is then a single point with a search for lower electronic states, magnetic ones included. The values in optB88-vdW, rev-vdW-DF2 and RPBE are such single points on r²SCAN+rVV10's structures, and not those methods' own minima or saddles. RPBE has no dispersion term, so can put a state that dispersion binds, as it does a large adsorbed molecule, far too high.", "form": "Its form is the product of a first reaction on the clean face: scission of one of its C–H bonds. The hydrogen that it leaves on the face is taken to go as H₂, with no barrier calculated. The fragment may well go on to lose more, which this layer leaves out.", "search": "Molecules were added one at a time, from 309 starts in all, which the potential PET-MAD (PET-MAD-S 1.6, learned from r²SCAN without spin), with D3(BJ) added, relaxed and ranked. The molecules could change their sites, and evenly spaced starts were tried too. The best were also annealed from 450 K with a second learned potential. At each listed coverage DFT took a few steps from the best few of each search, and relaxed the lowest. A lower packing may exist."}, "known_errors": ["This method's transition states missed our check against measurements: r²SCAN+rVV10 put 18 of 19, mostly of small molecules on silicon and metals, lower against the gas than experiments do, and was off by 0.38 eV on average (76% of their mean size, or 3.7 decades in a rate at 250 °C), and rev-vdW-DF2 by 0.30 eV (59%). A second check judged r²SCAN+rVV10's mean errors by pass marks that we fixed beforehand. Its measurements are mostly of small molecules, and its desorptions mostly of weakly bound ones, near 200 K. The 55 free-energy barriers to desorption from metals were 22% off, mostly too high, which passes, but is no better than guessing one value for all (rev-vdW-DF2 was 30% off, mostly too low, and misses). Without Au and Ag r²SCAN+rVV10's error is 32%, which would miss. The 31 on bare oxides and graphite were 18% off, which passes (rev-vdW-DF2 was 29% off, and misses). The 20 prefactors of desorption were 1.5 decades off, mostly too high, which only just passes, but is no better than guessing one value for all. The 16 free-energy barriers to a first reaction on metals were 26% off, mostly too low, which misses (rev-vdW-DF2 was 26% off, mostly too low, and misses). The 14 free-energy barriers to a layer's decomposition on metals were 51% off, mostly too high, which misses, and is no better than guessing one value for all (rev-vdW-DF2 was 50% off, and misses). The worst was four times too high, in a perfect layer that left its fragments no free site, and 3 more layers gave no value. The 10 chances that a precursor reacts at a collision were 4.2 decades off, too high in 8, which misses, and is no better than guessing one value for all (rev-vdW-DF2 was 4.0 decades off, too high in 8, and misses). About half of those references are our estimates from the dose that saturates a face, whereas the calculation is for its best site. The 12 chances that H₂ or CH₄ reacts at a collision with a metal were 1.6 decades off, too high in 12, which passes (rev-vdW-DF2 was 1.0 decades off, too high in 10, and passes). The 43 full layers' densities were 27% off, which misses. On metals the outcome was right for 42 of 43 molecules that react on heating, and 18 of 27 that leave whole, which misses. Another 5 of its slowest cases hadn't ended. No rate was checked for a precursor of Mo, Ru or Hf, on a native oxide, or for any precursor on a layer.", "Of 30 random early layers that were searched again, twice as hard and from another seed, 28 (nine on conductors) were compared in r²SCAN+rVV10, as the other two had since been given another form. The full layer's count changed in 10 (36%), by one molecule in seven and by two in three, so its density is rough. At the same coverage the mean energy of adding moved by 0.05 eV on average (4% of its mean size), either way. The first molecule's moved by over 0.1 eV in five, and by 0.69 eV (32%) at most.", "Every molecule takes one form, that of the first on the clean face, and counts only if it lies about as close to the face as that. Later reactions, such as further bonds to the face or cross-links, are left out, as are the barriers to adding each molecule. The cell holds a whole number of molecules, so the density comes in steps of 0.67 per nm². A real layer has disorder and gaps that so small a cell can't show.", "Energies are electronic ones, extrapolated to no smearing, with no zero-point, thermal or entropy terms and no spin–orbit coupling. They hold for this slab and coverage, and the slab's size wasn't varied for this case.", "These are calculated steps on ideal slabs, and no forecast of whether or where a film grows, even where the methods agree. A rule that we built on such steps called 22 of 50 published cases of selective deposition rightly (44%), where always saying “no selectivity” gets 25."], "coverages": {"about": "An energy of adding is the equation's, for each molecule that was added since the row before, and is negative where that is favourable. Heights are those of each molecule's top atom above the clean face's four highest heavy atoms. The hidden share and the widest opening (a circle's diameter) are of the molecules' van der Waals spheres, seen from straight above. The spacing is the mean distance to the nearest molecule's foot. Charges are Bader's, for each molecule's largest fragment. All but the energies are r²SCAN+rVV10's.", "in_order": [{"molecules": 0, "per_nm2": 0.0, "dipole_e_Å": 0.01, "work_function_eV": 4.94}, {"molecules": 1, "per_nm2": 0.7, "energy_of_adding_eV": {"r²SCAN+rVV10": -0.14, "rev-vdW-DF2": -0.07, "optB88-vdW": -0.23, "RPBE": 1.19}, "bonds_to_the_face": "none", "heights_Å": [6.6], "spacing_Å": 13.1, "hidden_share": 0.35, "widest_opening_Å": 7.2, "charge_e": 0.56, "dipole_e_Å": 1.38, "work_function_eV": 3.27}, {"molecules": 2, "per_nm2": 1.3, "is": "the full layer", "bonds_to_the_face": {"C–Cu": {"for_each_molecule": 0.5, "mean_Å": 2.19}}, "heights_Å": [6.5, 6.7], "spacing_Å": 6.5, "hidden_share": 0.7, "widest_opening_Å": 5.0, "charge_e": 0.23, "dipole_e_Å": 1.62, "work_function_eV": 2.98}, {"molecules": 3, "per_nm2": 2.0, "is": "one more than the full layer", "bonds_to_the_face": {"C–Cu": {"for_each_molecule": 0.7, "mean_Å": 2.15}}, "heights_Å": [6.4, 6.5, 7.7], "spacing_Å": 5.8, "hidden_share": 0.92, "widest_opening_Å": 1.6, "charge_e": 0.11, "dipole_e_Å": 1.94, "work_function_eV": 2.59}]}, "full_layer": {"criterion": "By our own criterion the layer is full once further molecules would each gain over 0.5 eV less than the first, on average. That is the least limit that we use.", "molecules": 2, "per_nm2": 1.3, "count_by_each_method_among_the_listed_coverages": {"r²SCAN+rVV10": 2, "rev-vdW-DF2": 2, "optB88-vdW": 3, "RPBE": 1}}, "values": [{"quantity": "the energy of adding the first molecule", "eV": {"r²SCAN+rVV10": -0.14, "rev-vdW-DF2": -0.07, "optB88-vdW": -0.23, "RPBE": 1.19}, "agreement": "The slab's 3 methods with dispersion agree on the sign, and span 0.16 eV, or 114% of r²SCAN+rVV10's value. RPBE, without dispersion, has the opposite sign to r²SCAN+rVV10."}, {"quantity": "the mean energy of adding a molecule, up to the full layer", "eV": {"r²SCAN+rVV10": -0.05, "rev-vdW-DF2": 0.05, "optB88-vdW": -0.15, "RPBE": 1.63}, "agreement": "The slab's 3 methods with dispersion disagree on the sign, and span 0.20 eV, or 400% of r²SCAN+rVV10's value. RPBE, without dispersion, has the opposite sign to r²SCAN+rVV10."}], "notes": ["On a 3×3 mesh of k-points, r²SCAN+rVV10 moves the first molecule's energy by +0.00 eV (3%).", "On a 3×3 mesh of k-points, r²SCAN+rVV10 moves the full layer's mean energy by -0.01 eV."], "structure": {"about": "The full layer as r²SCAN+rVV10 relaxed it, in Å, without the hydrogens on carbon. The vacuum lies along +z.", "cell_in_the_plane": [[13.08, 0.0], [-6.54, 11.33]], "molecules": ["Si 7.08 -0.25 16.40; C 8.82 0.13 15.83; C 6.87 0.05 18.22; C 6.65 -1.99 15.92; C 3.99 -0.37 15.31; C 4.82 0.83 15.09; N 6.02 1.01 15.61; C 6.66 2.32 15.45; C 5.74 3.52 15.64", "Si 0.44 3.76 16.17; C 1.12 5.43 15.70; C 0.03 3.75 18.00; C 1.75 2.49 15.83; C -0.94 1.03 15.04; C -1.51 2.36 14.60; N -1.09 3.48 15.32; C -1.95 4.65 15.25; C -3.42 4.42 15.56"], "atoms_of_the_face_that_they_are_bonded_to": "Cu -1.44 2.50 12.42"}, "notes_on_the_results": {"doubts": ["By r²SCAN+rVV10 this form wouldn't be taken up in 100 s at 100 Pa and then stay for a second, between 100 and 300 °C, so the layer may not form.", "At 200 °C, with the inhibitor at 100 Pa and what it gives off at 0.1 Pa, this layer's free energy is about 1.0 eV a cell above that of the clean face, by r²SCAN+rVV10 and a lone molecule's thermal terms. So it would fill only with more of the inhibitor, or less of that gas."]}, "run_times": ["search for a layer's packing with the learned potential PET-MAD and D3(BJ), 5 runs (135 to 243 atoms): 754 to 2,342 s each on 32 vCPUs (AMD EPYC).", "r²SCAN+rVV10 relaxation, with the learned potential PET-MAD choosing the steps, 7 runs (108 to 243 atoms): 65 to 1,703 s each on 16 vCPUs (AMD EPYC, Intel Xeon).", "r²SCAN+rVV10 single point, with a search for lower electronic states, 10 runs (108 to 243 atoms): 755 to 3,030 s each on 16 vCPUs (AMD EPYC, Intel Xeon).", "anneals by molecular dynamics, and relaxations with a learned potential, and not DFT, 5 runs (135 to 243 atoms): 113 to 132 s each on one shared H100.", "r²SCAN+rVV10 start of a relaxation, with the learned potential PET-MAD choosing the steps, 21 runs (135 to 243 atoms): 135 to 1,548 s each on 16 vCPUs (AMD EPYC, Intel Xeon).", "r²SCAN+rVV10 relaxation, with the learned potential PET-MAD choosing the steps, 3 runs (216 to 243 atoms): 1,613 to 5,842 s each on 32 vCPUs (Intel Xeon).", "r²SCAN+rVV10 single point, with a search for lower electronic states, 6 runs (108 to 243 atoms): 583 to 965 s each on 32 vCPUs (AMD EPYC).", "r²SCAN+rVV10 relaxation of a molecule in the DFT code, with the learned potential PET-MAD choosing the steps, 2 runs (2 to 28 atoms): 13 to 102 s each on 8 vCPUs (AMD EPYC, Intel Xeon).", "r²SCAN+rVV10 single point of a molecule in the DFT code, with a search for lower electronic states, 2 runs (2 to 28 atoms): 14 to 61 s each on 8 vCPUs (AMD EPYC, Intel Xeon).", "search for a layer's weakest molecule with the learned potential PET-MAD and D3(BJ) (162 atoms): 43 s on 16 vCPUs (AMD EPYC).", "rev-vdW-DF2 single point, with a search for lower electronic states, 5 runs (108 to 189 atoms): 336 to 1,200 s each on 16 vCPUs (AMD EPYC, Intel Xeon).", "optB88-vdW single point, with a search for lower electronic states, 5 runs (108 to 189 atoms): 463 to 1,302 s each on 16 vCPUs (AMD EPYC).", "RPBE single point, with a search for lower electronic states, 5 runs (108 to 189 atoms): 483 to 998 s each on 16 vCPUs (AMD EPYC).", "rev-vdW-DF2 single point of a molecule in the DFT code, with a search for lower electronic states, 2 runs (2 to 28 atoms): 14 to 30 s each on 8 vCPUs (AMD EPYC).", "optB88-vdW single point of a molecule in the DFT code, with a search for lower electronic states, 2 runs (2 to 28 atoms): 14 to 366 s each on 8 vCPUs (AMD EPYC, Intel Xeon).", "RPBE single point of a molecule in the DFT code, with a search for lower electronic states, 2 runs (2 to 28 atoms): 7 to 335 s each on 8 vCPUs (AMD EPYC, Intel Xeon)."]}